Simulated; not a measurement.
{"formula": "LiTlSnF4", "space_group": "P2_1/m", "property": "effective masses", "method": {"name": "r²SCAN without spin–orbit coupling or phonons, as the bare bands' conductivity masses, averaged over each edge's carriers at 300 K", "program": "The DFT code and BoltzTraP2 26.3.1", "known_error": "In our tests against HSE06 with spin–orbit coupling, r²SCAN's mean masses were 8% off for the electrons of 12 semiconductors and 13% off for the holes of nine, which were mostly too light."}, "notes": ["A carrier's mass is the harmonic mean over directions.", "The distance to the next band is the least at one k-point, among the states within 0.1 eV of the edge.", "Spin–orbit coupling on its heavy atoms can change the masses markedly.", "Coordinates of k are in the reciprocal axes of the conventional cell.", "The remaining notes are on the crystal's structure and ground state.", "Without spin–orbit coupling, the gap in r²SCAN of a halide of Tl or Pb is typically about 10% too narrow."], "values": {"electron_mass_mₑ": 1.5, "electron_masses_by_direction_mₑ": {"at 12° from [10−1]": 1.2, "along b": 1.3, "at 3° from [101]": 2.2}, "electron_density_of_states_mass_mₑ": 2.4, "effective_density_of_conduction_states_at_300_K_per_cm3": 9.1e+19, "conduction_bottom_at": "near k = (0.5, 0.14, −0.5)", "distance_to_the_next_conduction_band_eV": 0.41, "hole_mass_mₑ": 1.6, "hole_masses_by_direction_mₑ": {"along b": 0.74, "along c": 2.4, "normal to the bc plane": 9.4}, "hole_density_of_states_mass_mₑ": 3.3, "effective_density_of_valence_states_at_300_K_per_cm3": 1.5e+20, "valence_top_at": "near k = (0.2, 0, −0.44)", "distance_to_the_next_valence_band_eV": 0.98}, "structure": {"cell": {"a": 6.026, "b": 5.78, "c": 7.032, "beta": 103.86}, "sites": [["Li", "2e", 0.0002, 0.25, 0.2733], ["Tl", "2e", 0.3009, 0.25, 0.9333], ["Sn", "2e", 0.7047, 0.25, 0.5746], ["F", "2e", 0.036, 0.25, 0.5431], ["F", "2e", 0.6917, 0.25, 0.2316], ["F", "4f", 0.1493, 0.5038, 0.2063]], "relaxed_in": "r²SCAN", "starting_structure": "a calculated one from the Alexandria database"}, "ground_state": {"method": "r²SCAN", "program": "dft", "energy_above_hull_meV_per_atom": 64, "magnetic_order": "none"}, "run_times": {"this_property": ["r²SCAN single point with band energies, 5 runs (14 atoms, 40 k-points): from 4 s (bands at 63 k-points) to 20 s (bands at 320 k-points) on 16 vCPUs, summing to 61 s.", "r²SCAN single point with band energies (14 atoms, 40 k-points, bands at 2 k-points): 15 s on 4 vCPUs (Intel Xeon).", "BoltzTraP2, band interpolation and Boltzmann transport (14 atoms, 3 bands, 550 irreducible k-points): 5 s on 4 vCPUs (Intel Xeon).", "Together these used 18 vCPU-minutes."]}}